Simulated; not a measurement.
{"film": "amorphous In–Ga–Zn oxide (In:Ga:Zn = 2:3:1)", "defect": "an added O₂ molecule", "series": "O₂ molecules in amorphous In–Ga–Zn oxide (In:Ga:Zn = 2:3:1), from site to site", "method": "Plane-wave PAW DFT in our DFT code, at the one k-point (¼, ¼, ¼) and at the film's own fixed lattice. r²SCAN found the structures, with the middle of a smooth cutoff at 330 eV in the searches and then at 540 eV. HSE06, DD-PBE0 and HISS are single points at those structures, at 510 eV. DD-PBE0 has 1/ε∞ = 0.282 of exact exchange, by the film's calculated ε∞, and HISS is a double range-separated hybrid. An even number of electrons was relaxed without spin, and then tested for a lower magnetic state in r²SCAN, but not in the hybrids. \"HSE06, relaxed\" is no single point, but has each structure converged again in HSE06. At each charge DFT relaxed starting structures about the site. Where a first round of those gave a form of the wanted sort, with an even number of electrons, a learned potential proposed more. The lowest form of that sort was taken, which needn't be the lowest in the cell. Where hops were searched, it then settled, step by step, into any lower minimum that it reaches with its charge kept, either over less than 0.2 eV or, if that minimum is no hop away, by a way no higher than its lowest hop. The film wasn't annealed about it. The two added O stay bonded: as a molecule at 0, a superoxide at −1 and a peroxide at −2. Unlike other even forms, the molecule was relaxed with spin, as a triplet, and has to keep at least 1.4 of its spin of 2 on its own atoms. Two separate added O may lie lower, and so may the charge −4, as two oxide ions. The first starts lay within about 3.5 Å of the chosen O, and were followed wherever they relaxed to. No dispersion correction was added, which would lower a molecule's energy in the film. Its turning and rattling are treated as harmonic vibrations, which is crude in a wide void. A formation energy has the Fermi level at the same method's conduction edge, counts O from ½O₂ at rest, and has Kumagai and Oba's correction for a charge's images. A level (q/q′) is the Fermi level at which those charges' lowest forms tie. Unless they say otherwise, levels are counted from the same method's conduction edge in the perfect cell, with its atoms at rest, so a positive one is in the band. The valence edge is that cell's highest filled level, and a level under it means that the holes would rather be in the band. Two charges' forms may lie at different places, and what is calculated from both then includes the energy of that move. The edges are from a 2×2×2 mesh through Γ. Electrons that spread over more than a quarter of the atoms are the band's, and give no value. Atoms' charges and spins, lengths and harmonic wavenumbers are r²SCAN's, the last with all but the defect's own atoms held. A free energy adds the ideal gases, those atoms' modes and an O₂'s spin states, less the chosen O's three modes for each O of the film that those atoms include or replace, and no other change in the film's vibrations or edges. To see whether the glass itself had relaxed, each of r²SCAN's forms was undone and relaxed, which can miss a gain. A form one hop away wasn't, and may include one. It's the end of a hop that was recorded, and others may end lower. In, Ga and Zn count as bonded to O, F or N within 2.65, 2.35 and 2.5 Å, and to Cl within 0.35 more. Two anions are bonded within 2.1 Å, or 2.3 with Cl. A metal's count of O leaves out an added O₂. Its bond to O is broken or made if it passes that length by 0.15 Å on both sides. Coordinates are in Å from the middle of the defect's anions, or from the O that has most of a lone hole, as are a form's distances to the chosen site and to other forms. The film's change leaves out any atom that is added or taken out, with its bonds.", "film's_making": "The film is modelled by 8 cubic, periodic and stoichiometric cells of 174 atoms, with no surface and no hydrogen of their own. A learned potential cooled each from a melt, at 10 K/ps from 1,900 to 700 K, at no pressure. r²SCAN relaxed the cells to zero pressure, though a cube keeps a shear stress of about 1 GPa, and aged them: it put a vacancy (neutral, and +2) or a proton at each O, or a hydride beside each metal atom, relaxed, undid that and relaxed again, and kept any form that was over 0.04 eV lower with no O–O or metal–metal bond. A wider search can still find lower ones. A sputtered or ALD film isn't made so, and its structure may differ.", "known_errors": "At 30 sites of ten such defects in three compositions, r²SCAN's search was repeated with up to twice the starts and other random shakes. Of their 55 forms, 51 kept their energy within 0.05 eV. The other four differed by 0.3 to 0.5 eV (20 to 35% of r²SCAN's mean gap), two each way, so a search can miss a lower form. In cells four times as large, relaxed again in r²SCAN at the lower cutoff and with no new search, 55 formation energies moved by 0.13 eV, and 39 levels by 0.12 (root mean squares; both about 9% of that gap). Those of charged added O, of two holes and of two trapped electrons moved by up to 0.5. At the same structures, 16 r²SCAN levels differed in VASP by 0.04 eV, and 47 formation energies by 0.08 (root mean squares; 3 and 6% of that gap). From each method's conduction edge, 27 two-electron levels of added O, and of N, F or Cl in an O's place, lay on average 0.60 eV higher in r²SCAN than in the RPA with G₀W₀'s edge, and 0.42 higher in HSE06 (20 and 14% of G₀W₀'s gap). DD-PBE0's and HISS's differed from the RPA's by 2 and 4% of it (root mean squares).", "lab_check": "No energy or level of this defect in an amorphous film was compared with a measurement, so those and their trends with composition are unchecked. We found no sound measured energy of a peroxide of In, Ga or Zn. In crystals, the enthalpies of making Li₂O₂, SrO₂ and BaO₂ from their metals' oxides and O₂ were compared with measured ones, at 298 K and with r²SCAN's harmonic modes. HSE06's were too high by 0.29 eV for each added O (a root mean square; 49% of their size), which misses our bar of 0.2 eV, DD-PBE0's by 49%, HISS's by 41% and r²SCAN's by 27%. HSE06's changes between metals were off by 17% of the measured changes, within our bar of 50%. HSE06's gap of amorphous InGaZnO₄ is 21% under measured ones, and DD-PBE0's and HISS's are 8 to 9% over.", "cell": {"atoms": "In24 Ga36 Zn12 O102", "side_Å": 12.92, "film's_density_g/cm³": 5.81}, "site": "cell 8, site 99, an O that was chosen beside its cell's widest void", "cell's_gap_eV": {"r²SCAN": 1.4, "HSE06": 2.5, "DD-PBE0": 3.52, "HISS": 3.47, "HSE06, relaxed": 2.58}, "calculated_static_permittivity_in_the_correction": 12.9, "charges": [{"charge": "0", "starting_structures": "28, of which 2 shared their charge with a band, or had another spin on the molecule", "it_is": "a triplet O₂ molecule", "bonds": ["O–O at 1.213 Å"], "its_anions": [{"atom": "O", "its_metals_(and_how_many_O_each_has)": "none", "Bader_charge_e": -0.08, "spin": 0.9}, {"atom": "O", "its_metals_(and_how_many_O_each_has)": "none", "Bader_charge_e": -0.06, "spin": 0.91}], "from_the_chosen_site_Å": 2.67, "film's_change": {"furthest_move": "O by 0.49 Å"}, "atoms_within_3.5_Å_xyz": "O -0.19 0.12 0.56; O 0.19 -0.12 -0.56; O -2.21 -1.50 0.70; O 0.60 -2.68 -0.49; O 2.07 0.31 1.88; Ga -2.82 -0.22 -0.59; Ga -0.72 -2.73 0.70; Ga 1.09 1.59 -2.18; O 0.35 2.67 1.20; Ga 2.05 1.90 0.96; O 2.35 1.65 -0.87; O -0.72 2.04 -2.15; O -2.71 1.49 -0.05; O -2.22 -0.89 -2.16; O 0.81 0.01 -3.15; O -0.78 0.31 3.31; In 0.99 -0.87 3.23", "its_own_atoms'_wavenumbers_cm⁻¹": [1533, 232, 217, 147, 121, 78], "formation_energy_eV": {"r²SCAN": 0.7, "HSE06": 1.19, "DD-PBE0": 1.18, "HISS": 1.18, "HSE06, relaxed": 1.17}, "to_add_for_a_free_energy_eV": {"against": "0.2 bar of O₂", "100 °C": 0.63, "250 °C": 0.86}}, {"charge": "−1", "starting_structures": "14, of which 1 shared their charge with a band, or had another spin on the molecule", "it_is": "a superoxide ion", "bonds": ["O–O at 1.330 Å"], "its_anions": [{"atom": "O", "its_metals_(and_how_many_O_each_has)": "Ga at 1.97 Å (4 O)", "Bader_charge_e": -0.49, "spin": 0.32}, {"atom": "O", "its_metals_(and_how_many_O_each_has)": "Ga at 2.12 Å (4 O)", "Bader_charge_e": -0.36, "spin": 0.49}], "from_the_chosen_site_Å": 3.22, "film's_change": {"furthest_move": "Ga by 0.94 Å", "move_over_0.5_Å": "1 Ga and 1 O", "bonds_broken": "1 Ga–O", "bonds_made": "1 Ga–O"}, "its_own_atoms'_wavenumbers_cm⁻¹": [1108, 506, 328, 283, 219, 156], "highest_filled_Kohn–Sham_level,_where_it's_over_the_valence_edge_and_lies_at_the_defect,_from_the_conduction_edge_eV": {"r²SCAN": -1.23, "HSE06, relaxed": -2.33}, "formation_energy_eV": {"r²SCAN": 0.27, "HSE06": 0.55, "DD-PBE0": 0.11, "HISS": 0.06, "HSE06, relaxed": 0.47}, "of_which_the_images'_correction_in_r²SCAN_eV": 0.1, "to_add_for_a_free_energy_eV": {"against": "0.2 bar of O₂", "100 °C": 0.72}}, {"charge": "−2", "starting_structures": "40", "it_is": "a peroxide ion", "bonds": ["O–O at 1.468 Å"], "its_anions": [{"atom": "O", "its_metals_(and_how_many_O_each_has)": "Ga at 1.91 Å (4 O)", "Bader_charge_e": -0.7}, {"atom": "O", "its_metals_(and_how_many_O_each_has)": "Ga at 1.93 Å (4 O), In at 2.26 Å (5 O)", "Bader_charge_e": -0.72}], "from_the_chosen_site_Å": 3.45, "film's_change": {"furthest_move": "Ga by 1.11 Å", "move_over_0.5_Å": "1 Ga, 4 O and 1 Zn", "bonds_broken": "1 In–O, 1 Ga–O and 1 Zn–O", "bonds_made": "2 Ga–O and 1 Zn–O"}, "atoms_within_3.5_Å_xyz": "O -0.24 0.59 -0.36; O 0.24 -0.59 0.36; Ga -1.00 -2.07 0.35; Ga -2.07 0.60 -0.91; O -2.48 -0.84 0.34; In 0.57 -0.25 2.57; O 1.82 1.14 1.68; Ga 1.49 2.47 0.48; O -0.09 -2.86 -1.10; Ga 0.52 1.89 -2.48; O 1.91 2.17 -1.31; O -0.75 -2.02 2.35; O -1.21 0.89 2.87; O -1.33 2.05 -2.22; O -0.18 3.30 0.72", "its_own_atoms'_wavenumbers_cm⁻¹": [904, 563, 460, 319, 279, 176], "highest_filled_Kohn–Sham_level,_where_it's_over_the_valence_edge_and_lies_at_the_defect,_from_the_conduction_edge_eV": {"r²SCAN": -0.66, "HSE06": -1.79, "DD-PBE0": -2.81, "HISS": -2.82, "HSE06, relaxed": -1.69}, "formation_energy_eV": {"r²SCAN": -0.16, "HSE06": -0.12, "DD-PBE0": -0.98, "HISS": -1.02, "HSE06, relaxed": -0.2}, "of_which_the_images'_correction_in_r²SCAN_eV": 0.41, "to_add_for_a_free_energy_eV": {"against": "0.2 bar of O₂"}}], "between_the_charges'_forms_in_r²SCAN_Å": {"0 and −1": 0.6, "0 and −2": 0.8, "−1 and −2": 0.3}, "levels_from_the_conduction_edge_eV": {"(0/−2)": {"r²SCAN": -0.43, "HSE06": -0.65, "DD-PBE0": -1.08, "HISS": -1.1, "HSE06, relaxed": -0.68}, "(0/−1)": {"r²SCAN": -0.43, "HSE06": -0.64, "DD-PBE0": -1.06, "HISS": -1.13, "HSE06, relaxed": -0.7}, "(−1/−2)": {"r²SCAN": -0.44, "HSE06": -0.67, "DD-PBE0": -1.09, "HISS": -1.08, "HSE06, relaxed": -0.67}}, "correlation_energy_U,_the_second_electron's_level_less_the_first's_eV": {"r²SCAN": -0.01, "HSE06": -0.03, "DD-PBE0": -0.03, "HISS": 0.05, "HSE06, relaxed": 0.03}, "stablest_of_these_charges_at_the_conduction_edge,_before_any_hop": {"r²SCAN": "−2", "HSE06": "−2", "DD-PBE0": "−2", "HISS": "−2", "HSE06, relaxed": "−2"}, "those_methods_agree_on_it": true, "notes": ["At charge −1, the film doesn't go back once the defect is undone, but in r²SCAN stays 0.22 eV over where it began."], "note_on_the_runs": "A run of rough relaxations has up to four, with the time of all and the steps of the longest.", "run_times": ["rough r²SCAN relaxations of a search, in our DFT code, 7 runs (176 atoms): 646 to 5,364 s each on 8 vCPUs (AMD EPYC, Intel Xeon).", "rough r²SCAN relaxations of a search, in our DFT code, 30 runs (174 to 176 atoms): 93 to 1,643 s each on 4 vCPUs (AMD EPYC, Intel Xeon).", "relaxations with a learned potential, and not DFT, 2 runs (176 atoms): 6 to 7 s each on one shared H100.", "r²SCAN relaxation and single point, in our DFT code (176 atoms): 1,174 s on 16 vCPUs (Intel Xeon).", "single points in HSE06, DD-PBE0, HISS, with the search for lower states, in our DFT code, 4 runs (174 to 176 atoms): 42 to 180 s each on one H100.", "HSE06 relaxation and single point, in our DFT code, 4 runs (174 to 176 atoms): 24 to 104 s each on one H100.", "r²SCAN force constants by finite differences, in our DFT code, 4 runs (174 to 176 atoms): 201 to 993 s each on 8 vCPUs (AMD EPYC).", "r²SCAN relaxation and single point, in our DFT code, 4 runs (174 to 176 atoms): 229 to 622 s each on 8 vCPUs (AMD EPYC, Intel Xeon).", "the molecule O₂ in each method, in our DFT code (2 atoms): 42 s on one H200.", "single points in r²SCAN, HSE06, DD-PBE0, HISS, with the search for lower states, in our DFT code (174 atoms): 132 s on one H100.", "single points in HSE06, with the search for lower states, in our DFT code (174 atoms): 39 s on one H100."]}